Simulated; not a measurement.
{"material": "TaRh₃ on InGaAs₂(110)", "family": "metallic compounds on III–V and II–VI semiconductors", "design": {"semiconductor": "InGaAs2", "face": "(110)", "contact": "TaRh3"}, "name": "TaRh₃ on InGaAs₂(110)", "semiconductor": "InGaAs2", "semiconductor_face": "(110)", "contact": "TaRh3", "contact_structure": "relaxed from COD 1537859", "contact_space_group": "Pm-3m", "spin": "none, so any magnetic order is left out", "terminating_element": null, "segregated_element": null, "method": "Periodic cells of alternating semiconductor and contact, each with two interfaces and its own orientation of the contact, which takes the strain. The learned potential PET-MAD chose each cell's endings and arrangement. Our DFT code then relaxed all but the semiconductor's middle in r²SCAN (PAW, 480 eV). A barrier joins r²SCAN's Fermi level to the bulk's HSE06 band edges through the electrostatic potential in that middle, with spin–orbit coupling in the valence edge. It and the interface energy are means of the cell's two interfaces. The interface energy is against the bulk semiconductor and the strained contact, whose strain energy is the learned potential's, at the chemical potentials given, which are in the middle of any range that is left free, and against the pure element for any added atoms. That with no reservoir has each cell at the potentials that favour it least, of those that the two crystals allow with the difference between the two mixed elements held as given. A relaxation has settled once its forces are under 0.12 eV/Å and the next step promises under 0.03 eV, or once they are under 0.35 eV/Å and two steps have gained under 0.03 eV.", "check_against_measurements": {"summary": "This method failed its comparison with measurements on such contacts. Against 47 published barriers of cleanly laid contacts on III–V crystals, nearly all pure metals and two on an antimony-covered face, it was 0.30 eV off (root mean square), and 0.19 eV too low on average. The difference between two contacts on one crystal was 0.22 eV off, which is worse than the 0.17 eV of predicting none, though the difference between two semiconductors under one metal did beat that. These compounds, the ordered alloys and interface energies are unchecked. So these values are this method's, and aren't known to be a real contact's.", "properties": {}}, "notes": ["with one cell, the barrier is that of the arrangement found, and another search could give a different one", "arsenic's chemical potential is against its layers as r²SCAN relaxed them, which lie much further apart than in grey arsenic", "every interface is clean and at 0 K; the search lets the outer 3 to 4 Å of each crystal mix, which for a reactive metal can take up most or all of the contact, as that may be only 11 Å thick", "the search is short and can miss the lowest arrangement, and the barriers have no image lowering or band bending", "the k-mesh is shifted to leave out the zone's centre, so states at a band's very edge aren't sampled; a negative barrier means that the Fermi level lies in the band, and its size is rough", "VASP supplied the band edges' small steps from the k-mesh to the true extrema, and the spin–orbit shift", "the two mixed elements' chemical potentials differ as the energies of formation of InAs and GaAs do, or as nearly as the contact allows", "InGaAs₂ is an ordered crystal, which stands for the alloy with equal parts"], "caution": "Some of these results are doubtful; see the notes after them.", "electron_barrier_eV": 0.01, "hole_barrier_eV": 0.51, "hse06_band_gap_eV": 0.52, "interface_energy_J_per_m2": 0.85, "interface_energy_with_no_reservoir_J_per_m2": 1.07, "values_are": "means over the cells", "cells_without_a_result": 0, "barrier_standard_error_eV": 0.14, "barrier_standard_error_is": "from the 0.14 eV by which such a contact's cells usually scatter", "chemical_potentials_against_the_elements_eV": {"In": -0.36, "Ga": -0.49, "As": -0.36, "Ta": -1.3, "Rh": -0.43}, "cells": [{"contact_face": "(210)", "contact_strains_percent": [2.1, -3.8], "area_angstrom2": 98.4, "formula": "As52Ga28In24Rh69Ta21", "electron_barrier_eV": 0.01, "hole_barrier_eV": 0.51, "interface_energy_J_per_m2": 0.85, "k_mesh": [4, 2, 1], "largest_force_eV_per_angstrom": 0.11, "relaxation_settled": true, "thickest_mixed_layer_angstrom": 0.0, "contact_atoms": 90, "contact_atoms_over_3.6_angstrom_from_the_semiconductors": 52, "structure_from_the_learned_potential": {"lattice_angstrom": [[8.308, 0.0, 0.0], [0.0, 11.84, 0.0], [1.016, 3.879, 39.247]], "species": ["Ta", "Ta", "Ta", "Rh", "Rh", "Rh", "Rh", "Rh", "Rh", "Rh", "Rh", "Rh", "Ta", "Ta", "Ta", "Rh", "Rh", "Rh", "Rh", "Rh", "Rh", "Rh", "Rh", "Rh", "As", "As", "As", "Ga", "As", "Ga", "Ga", "Ga", "In", "In", "As", "As", "In", "In", "As", "As", "Ga", "Ga", "As", "Ga", "Ga", "As", "As", "As", "As", "In", "As", "In", "As", "In", "As", "In", "Ga", "As", "Ga", "As", "Ga", "As", "Ga", "As", "As", "In", "As", "In", "As", "In", "As", "In", "Ga", "As", "Ga", "As", "Ga", "As", "Ga", "As", "As", "In", "As", "In", "As", "In", "As", "In", "Ga", "As", "Ga", "As", "Ga", "As", "Ga", "As", "As", "As", "As", "As", "In", "In", "In", "In", "Ga", "Ga", "Ga", "Ga", "As", "As", "As", "As", "As", "As", "As", "As", "In", "In", "In", "In", "Ga", "Ga", "Ga", "As", "Ga", "As", "As", "As", "Rh", "Rh", "Rh", "Rh", "Rh", "Rh", "Rh", "Rh", "Rh", "Ta", "Ta", "Ta", "Rh", "Rh", "Rh", "Rh", "Rh", "Rh", "Rh", "Rh", "Rh", "Ta", "Ta", "Ta", "Rh", "Rh", "Rh", "Rh", "Rh", "Rh", "Rh", "Rh", "Rh", "Ta", "Ta", "Ta", "Rh", "Rh", "Rh", "Rh", "Rh", "Rh", "Rh", "Rh", "Rh", "Ta", "Ta", "Ta", "Rh", "Rh", "Rh", "Rh", "Rh", "Rh", "Rh", "Rh", "Rh", "Ta", "Ta", "Ta", "Rh", "Rh", "Rh", "Rh", "Rh", "Rh"], "cartesian_positions_angstrom": [[7.427, 11.336, -15.097], [7.442, 7.386, -15.079], [7.436, 3.483, -15.049], [3.298, 5.425, -15.126], [3.295, 9.372, -15.097], [3.283, 1.493, -15.071], [1.665, 3.461, -14.285], [5.827, 9.319, -14.291], [1.656, 7.4, -14.258], [5.821, 1.513, -14.268], [1.62, 11.34, -14.22], [5.804, 5.456, -14.201], [4.1, 11.379, -13.579], [4.124, 7.35, -13.459], [4.14, 3.475, -13.444], [0.001, 1.461, -13.318], [0.006, 9.326, -13.306], [0.013, 5.458, -13.321], [6.529, 11.339, -12.568], [2.626, 5.429, -12.523], [2.656, 9.442, -12.391], [6.553, 3.524, -12.363], [2.67, 1.448, -12.252], [6.536, 7.39, -12.164], [0.788, 3.357, -12.048], [5.135, 9.381, -11.922], [0.942, 7.51, -11.887], [0.651, 11.346, -11.779], [5.283, 1.502, -11.733], [4.928, 5.471, -11.54], [7.506, 5.514, -10.923], [3.284, 11.421, -10.798], [2.283, 2.686, -9.71], [6.498, 8.625, -9.596], [8.308, 10.563, -9.42], [4.066, 4.633, -9.348], [2.058, 8.893, -9.49], [6.147, 3.019, -9.362], [0.092, 4.374, -9.021], [4.273, 10.289, -8.947], [0.008, 11.833, -7.288], [4.123, 5.939, -7.254], [2.081, 1.393, -7.361], [0.008, 5.95, -7.175], [4.144, 11.894, -7.152], [6.237, 7.278, -7.323], [2.055, 7.315, -7.347], [6.227, 1.363, -7.308], [0.0, 10.478, -5.193], [6.231, 8.88, -5.193], [0.0, 4.557, -5.193], [6.231, 2.96, -5.193], [4.154, 10.478, -5.193], [2.077, 8.88, -5.193], [4.154, 4.557, -5.193], [2.077, 2.96, -5.193], [0.0, 0.0, -3.116], [6.231, 7.283, -3.116], [0.0, 5.92, -3.116], [6.231, 1.363, -3.116], [4.154, 0.0, -3.116], [2.077, 7.283, -3.116], [4.154, 5.92, -3.116], [2.077, 1.363, -3.116], [0.0, 10.478, -1.038], [6.231, 8.88, -1.038], [0.0, 4.557, -1.038], [6.231, 2.96, -1.038], [4.154, 10.478, -1.038], [2.077, 8.88, -1.038], [4.154, 4.557, -1.038], [2.077, 2.96, -1.038], [0.0, 0.0, 1.038], [6.231, 7.283, 1.038], [0.0, 5.92, 1.038], [6.231, 1.363, 1.038], [4.154, 0.0, 1.038], [2.077, 7.283, 1.038], [4.154, 5.92, 1.038], [2.077, 1.363, 1.038], [0.0, 10.478, 3.116], [6.231, 8.88, 3.116], [0.0, 4.557, 3.116], [6.231, 2.96, 3.116], [4.154, 10.478, 3.116], [2.077, 8.88, 3.116], [4.154, 4.557, 3.116], [2.077, 2.96, 3.116], [0.0, 0.0, 5.193], [6.231, 7.283, 5.193], [0.0, 5.92, 5.193], [6.231, 1.363, 5.193], [4.154, 0.0, 5.193], [2.077, 7.283, 5.193], [4.154, 5.92, 5.193], [2.077, 1.363, 5.193], [0.004, 10.425, 7.169], [4.146, 4.508, 7.185], [8.304, 4.541, 7.266], [4.148, 10.472, 7.283], [6.216, 8.86, 7.308], [6.23, 2.928, 7.311], [2.088, 8.849, 7.316], [2.064, 2.925, 7.322], [0.006, 11.81, 9.166], [4.144, 5.872, 9.199], [0.028, 5.904, 9.326], [4.147, 11.806, 9.376], [6.214, 7.223, 9.398], [6.248, 1.31, 9.398], [2.108, 7.257, 9.431], [2.057, 1.332, 9.448], [8.194, 10.222, 10.986], [4.061, 4.314, 11.065], [0.082, 4.576, 11.408], [4.152, 10.508, 11.489], [6.306, 2.962, 11.458], [2.093, 8.832, 11.574], [5.956, 8.567, 11.667], [1.866, 2.637, 11.786], [0.866, 11.356, 12.841], [4.952, 5.451, 12.973], [7.539, 5.407, 13.598], [7.186, 1.428, 13.796], [3.502, 11.283, 13.841], [3.204, 7.437, 13.945], [7.333, 9.312, 13.974], [3.382, 3.28, 14.104], [5.932, 7.318, 14.231], [1.485, 1.374, 14.311], [5.921, 3.457, 14.409], [1.501, 9.377, 14.441], [1.535, 5.365, 14.583], [5.936, 11.267, 14.629], [4.148, 5.384, 15.377], [4.151, 9.256, 15.361], [4.158, 1.388, 15.382], [8.329, 3.407, 15.5], [0.034, 7.28, 15.522], [0.057, 11.307, 15.636], [6.663, 5.383, 16.255], [2.536, 11.27, 16.283], [6.645, 1.446, 16.321], [2.493, 3.394, 16.337], [6.638, 9.25, 16.339], [2.503, 7.329, 16.32], [0.877, 1.424, 17.12], [0.863, 9.3, 17.155], [0.861, 5.356, 17.184], [5.026, 3.414, 17.118], [5.028, 7.316, 17.121], [5.037, 11.266, 17.159], [3.382, 9.29, 18.015], [3.382, 1.418, 18.022], [3.37, 5.355, 18.051], [7.523, 11.278, 18.074], [7.528, 3.388, 18.018], [7.523, 7.328, 18.04], [5.878, 9.303, 18.938], [5.88, 1.414, 18.923], [5.884, 5.356, 18.905], [1.749, 11.28, 18.882], [1.734, 3.384, 18.963], [1.728, 7.334, 18.949], [0.081, 9.306, 19.789], [0.089, 1.409, 19.764], [0.084, 5.356, 19.78], [4.234, 11.28, 19.774], [4.237, 3.387, 19.772], [4.241, 7.327, 19.757], [2.591, 9.305, 20.637], [2.587, 1.411, 20.652], [2.585, 5.357, 20.665], [6.735, 11.282, 20.663], [6.746, 3.386, 20.635], [6.74, 7.332, 20.659], [5.088, 9.3, 21.528], [5.088, 1.415, 21.523], [5.093, 5.357, 21.521], [0.938, 11.276, 21.534], [0.94, 3.385, 21.532], [0.934, 7.334, 21.544], [7.599, 9.303, 22.397], [7.607, 1.41, 22.357], [7.602, 5.361, 22.381], [3.441, 11.283, 22.364], [3.424, 3.385, 22.423], [3.442, 7.332, 22.338], [1.806, 9.304, 23.251], [1.793, 1.4, 23.284], [1.79, 5.364, 23.287], [5.957, 11.276, 23.268], [5.961, 3.386, 23.227], [5.956, 7.336, 23.281]]}, "structure_relaxed_in_r2scan": {"lattice_angstrom": [[8.308, 0.0, 0.0], [0.0, 11.84, 0.0], [1.014, 3.875, 39.262]], "species": ["Ta", "Ta", "Ta", "Rh", "Rh", "Rh", "Rh", "Rh", "Rh", "Rh", "Rh", "Rh", "Ta", "Ta", "Ta", "Rh", "Rh", "Rh", "Rh", "Rh", "Rh", "Rh", "Rh", "Rh", "As", "As", "As", "Ga", "As", "Ga", "Ga", "Ga", "In", "In", "As", "As", "In", "In", "As", "As", "Ga", "Ga", "As", "Ga", "Ga", "As", "As", "As", "As", "In", "As", "In", "As", "In", "As", "In", "Ga", "As", "Ga", "As", "Ga", "As", "Ga", "As", "As", "In", "As", "In", "As", "In", "As", "In", "Ga", "As", "Ga", "As", "Ga", "As", "Ga", "As", "As", "In", "As", "In", "As", "In", "As", "In", "Ga", "As", "Ga", "As", "Ga", "As", "Ga", "As", "As", "As", "As", "As", "In", "In", "In", "In", "Ga", "Ga", "Ga", "Ga", "As", "As", "As", "As", "As", "As", "As", "As", "In", "In", "In", "In", "Ga", "Ga", "Ga", "As", "Ga", "As", "As", "As", "Rh", "Rh", "Rh", "Rh", "Rh", "Rh", "Rh", "Rh", "Rh", "Ta", "Ta", "Ta", "Rh", "Rh", "Rh", "Rh", "Rh", "Rh", "Rh", "Rh", "Rh", "Ta", "Ta", "Ta", "Rh", "Rh", "Rh", "Rh", "Rh", "Rh", "Rh", "Rh", "Rh", "Ta", "Ta", "Ta", "Rh", "Rh", "Rh", "Rh", "Rh", "Rh", "Rh", "Rh", "Rh", "Ta", "Ta", "Ta", "Rh", "Rh", "Rh", "Rh", "Rh", "Rh", "Rh", "Rh", "Rh", "Ta", "Ta", "Ta", "Rh", "Rh", "Rh", "Rh", "Rh", "Rh"], "cartesian_positions_angstrom": [[7.422, 11.342, -15.157], [7.438, 7.398, -15.144], [7.431, 3.48, -15.112], [3.292, 5.431, -15.088], [3.281, 9.375, -15.088], [3.277, 1.5, -15.075], [1.669, 3.459, -14.312], [5.825, 9.311, -14.312], [1.652, 7.396, -14.284], [5.827, 1.538, -14.275], [1.607, 11.357, -14.243], [5.804, 5.456, -14.185], [4.101, 11.385, -13.638], [4.125, 7.358, -13.484], [4.14, 3.478, -13.479], [-0.005, 1.445, -13.355], [0.0, 9.372, -13.352], [-0.037, 5.45, -13.338], [6.516, 11.352, -12.628], [2.56, 5.448, -12.491], [2.641, 9.49, -12.347], [6.536, 3.513, -12.32], [2.629, 1.475, -12.242], [6.561, 7.414, -12.141], [0.787, 3.354, -12.119], [5.132, 9.409, -11.971], [0.961, 7.549, -11.958], [0.605, 11.332, -11.777], [5.238, 1.483, -11.771], [4.918, 5.475, -11.583], [7.478, 5.498, -10.931], [3.236, 11.444, -10.8], [2.276, 2.688, -9.702], [6.489, 8.657, -9.596], [8.347, 10.55, -9.364], [4.1, 4.612, -9.343], [2.072, 8.874, -9.482], [6.172, 2.993, -9.407], [0.115, 4.368, -9.044], [4.272, 10.298, -8.966], [0.016, 11.829, -7.271], [4.135, 5.932, -7.26], [2.082, 1.397, -7.341], [0.008, 5.939, -7.184], [4.145, 11.891, -7.154], [6.241, 7.283, -7.322], [2.062, 7.299, -7.337], [6.235, 1.364, -7.319], [0.0, 10.478, -5.193], [6.231, 8.88, -5.193], [0.0, 4.557, -5.193], [6.231, 2.96, -5.193], [4.154, 10.478, -5.193], [2.077, 8.88, -5.193], [4.154, 4.557, -5.193], [2.077, 2.96, -5.193], [0.0, 0.0, -3.116], [6.231, 7.283, -3.116], [0.0, 5.92, -3.116], [6.231, 1.363, -3.116], [4.154, 0.0, -3.116], [2.077, 7.283, -3.116], [4.154, 5.92, -3.116], [2.077, 1.363, -3.116], [0.0, 10.478, -1.038], [6.231, 8.88, -1.038], [0.0, 4.557, -1.038], [6.231, 2.96, -1.038], [4.154, 10.478, -1.038], [2.077, 8.88, -1.038], [4.154, 4.557, -1.038], [2.077, 2.96, -1.038], [0.0, 0.0, 1.038], [6.231, 7.283, 1.038], [0.0, 5.92, 1.038], [6.231, 1.363, 1.038], [4.154, 0.0, 1.038], [2.077, 7.283, 1.038], [4.154, 5.92, 1.038], [2.077, 1.363, 1.038], [0.0, 10.478, 3.116], [6.231, 8.88, 3.116], [0.0, 4.557, 3.116], [6.231, 2.96, 3.116], [4.154, 10.478, 3.116], [2.077, 8.88, 3.116], [4.154, 4.557, 3.116], [2.077, 2.96, 3.116], [0.0, 0.0, 5.193], [6.231, 7.283, 5.193], [0.0, 5.92, 5.193], [6.231, 1.363, 5.193], [4.154, 0.0, 5.193], [2.077, 7.283, 5.193], [4.154, 5.92, 5.193], [2.077, 1.363, 5.193], [-0.002, 10.416, 7.161], [4.147, 4.499, 7.176], [8.301, 4.542, 7.26], [4.147, 10.469, 7.258], [6.209, 8.854, 7.309], [6.234, 2.922, 7.323], [2.09, 8.846, 7.322], [2.059, 2.928, 7.317], [0.009, 11.796, 9.161], [4.146, 5.854, 9.197], [0.017, 5.898, 9.327], [4.138, 11.796, 9.345], [6.207, 7.224, 9.394], [6.243, 1.3, 9.406], [2.104, 7.237, 9.421], [2.056, 1.331, 9.42], [8.189, 10.227, 11.0], [4.038, 4.305, 11.082], [0.051, 4.564, 11.401], [4.113, 10.498, 11.426], [6.289, 2.939, 11.486], [2.082, 8.818, 11.558], [5.962, 8.6, 11.661], [1.869, 2.64, 11.767], [0.908, 11.381, 12.841], [4.975, 5.439, 12.976], [7.537, 5.411, 13.64], [7.22, 1.412, 13.832], [3.541, 11.268, 13.834], [3.187, 7.477, 14.015], [7.336, 9.337, 14.019], [3.372, 3.279, 14.168], [5.897, 7.346, 14.2], [1.52, 1.406, 14.292], [5.925, 3.445, 14.363], [1.516, 9.427, 14.395], [1.59, 5.382, 14.543], [5.946, 11.278, 14.68], [4.19, 5.376, 15.388], [4.153, 9.301, 15.406], [4.158, 1.372, 15.407], [8.322, 3.409, 15.528], [0.031, 7.29, 15.541], [0.055, 11.312, 15.688], [6.658, 5.384, 16.234], [2.548, 11.288, 16.297], [6.635, 1.467, 16.33], [2.489, 3.389, 16.359], [6.638, 9.24, 16.359], [2.5, 7.325, 16.343], [0.879, 1.432, 17.115], [0.874, 9.306, 17.147], [0.861, 5.359, 17.142], [5.03, 3.408, 17.181], [5.028, 7.326, 17.176], [5.04, 11.271, 17.212], [3.378, 9.28, 18.018], [3.376, 1.439, 18.028], [3.36, 5.362, 18.04], [7.526, 11.279, 18.085], [7.533, 3.4, 18.02], [7.528, 7.329, 18.038], [5.881, 9.3, 18.947], [5.885, 1.42, 18.935], [5.885, 5.363, 18.917], [1.75, 11.282, 18.889], [1.728, 3.398, 18.986], [1.719, 7.327, 18.975], [0.078, 9.305, 19.79], [0.087, 1.416, 19.77], [0.071, 5.362, 19.788], [4.229, 11.281, 19.786], [4.234, 3.392, 19.782], [4.239, 7.329, 19.767], [2.588, 9.309, 20.641], [2.584, 1.415, 20.662], [2.581, 5.362, 20.668], [6.735, 11.284, 20.669], [6.744, 3.389, 20.636], [6.738, 7.333, 20.663], [5.094, 9.309, 21.534], [5.09, 1.414, 21.526], [5.089, 5.362, 21.528], [0.935, 11.276, 21.526], [0.94, 3.389, 21.53], [0.932, 7.338, 21.547], [7.591, 9.306, 22.394], [7.597, 1.411, 22.362], [7.593, 5.365, 22.384], [3.443, 11.277, 22.346], [3.42, 3.382, 22.422], [3.446, 7.347, 22.325], [1.808, 9.312, 23.272], [1.791, 1.386, 23.294], [1.793, 5.384, 23.29], [5.947, 11.276, 23.279], [5.952, 3.384, 23.224], [5.948, 7.344, 23.291]]}}], "notes_on_the_results": {"notes": ["at electron barriers under 0.17 eV the Fermi level is inside r²SCAN's own conduction band, whose electrons may hold the barrier up", "the search could add or remove atoms at the chemical potentials given, as if from a reservoir, and the interface energy includes what that gained; had the two crystals been their only source, with pure elements left over or the alloy's proportions shifted, the same cells would give 1.07 J/m², or less if those elements reacted in turn", "the calculated gap is 0.2 to 0.4 eV narrower than the measured one"]}, "run_times": ["structure search with the learned potential PET-MAD, 2 runs (157 to 194 atoms): 741 to 1,226 s each on 16 vCPUs (AMD EPYC, Intel Xeon).", "r²SCAN relaxation in our DFT code (194 atoms): 238 s on 60 vCPUs (Intel Xeon).", "r²SCAN single point in our DFT code (194 atoms): 764 s on 60 vCPUs (Intel Xeon)."]}